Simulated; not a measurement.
{"formula": "MnTiF6", "space_group": "Fm-3m", "property": "quasiparticle band gap", "method": {"name": "G₀W₀ from r²SCAN, without phonons or spin–orbit coupling, but for the values that name the coupling", "program": "VASP 6.6.1", "known_error": "In our tests on 16 magnetic insulators of 3d metals, G₀W₀ from r²SCAN missed the measured gap, mostly an optical one, by 0.35 eV on average and by 1.1 at worst, and was usually too narrow."}, "notes": ["The d orbitals of Mn are filled as in the ground state, but neither r²SCAN nor G₀W₀ has a U.", "Whether the gap is direct is judged in the zone of the magnetic cell, which is twice as large as the crystal's primitive cell and folds its bands.", "Excitations within a partly filled d shell can absorb light far below this gap.", "VASP gives the quasiparticle levels, in the ground state's magnetic order, and our own scripts extrapolate them in k-points and basis and interpolate them between k-points.", "The remaining notes are on the crystal's structure and ground state.", "r²SCAN+U can choose the wrong magnetic order, or give one to a crystal that really has none."], "caution": "Some of these results are doubtful; see the notes after them.", "values": {"band_gap_eV": 5.09, "gap_type": "direct, or nearly so", "least_direct_gap_eV": 5.09, "numerical_error_eV": 0.26, "band_gap_with_spin_orbit_eV": 5.08, "band_gap_in_r²SCAN_eV": 2.04, "quasiparticle_weight_at_valence_top": 0.7, "quasiparticle_weight_at_conduction_bottom": 0.71}, "structure": {"cell": {"a": 7.951}, "sites": [["Mn", "4a", 0, 0, 0], ["Ti", "4b", 0.5, 0.5, 0.5], ["F", "24e", 0.2643, 0, 0]], "relaxed_in": "r²SCAN+U (U = 1.7 eV on Mn and 1.4 eV on Ti)", "starting_structure": "a calculated one from the Alexandria database"}, "ground_state": {"method": "r²SCAN+U", "program": "our DFT code", "energy_above_hull_meV_per_atom": 5, "band_gap_eV": 2.84, "magnetic_order": "antiferromagnetic"}, "notes_on_the_results": {"notes": ["Other k-points, in another valley or along a flat band, lie so near an edge in energy that whether the gap is direct is too close to tell.", "By their charge within the atoms' spheres, the states at the top are 80% Mn d and 14% F p, and those at the bottom 77% Ti d. In these runs r²SCAN's own gap is 2.04 eV. The electrons' permittivity ε∞, in the RPA on r²SCAN's orbitals, is 2.4 on the finest mesh. The quasiparticles' weights Z are 0.70 at the top and 0.71 at the bottom.", "Convergence: meshes of 4 and 8 k-points, with the screening and the empty bands cut off at 100 eV, put the two edge states 5.52 eV apart. Extrapolating the mesh changes that by −0.03 eV, and extrapolating the basis by −0.39 eV. These steps are numerical, and only their sum is G₀W₀'s gap. The basis's effect was found on a coarse mesh, in the chemical cell with parallel spins, with cutoffs of up to 400 eV, and carried to these states by a fit on their orbitals. The gap's numerical error is about ±0.26 eV, mostly from the basis.", "With spin–orbit coupling and the spins along c, the gap is 5.08 eV. The shifts are those of like states in self-consistent r²SCAN+U, at the edges' k-points and others near them in energy. That run has a U of 4 eV, starts from the collinear filling of the d orbitals, and tries no other.", "The remaining notes are on the crystal's structure and ground state.", "The crystal lies 5 meV per atom above another structure of this formula, one from our own calculations in space group R-3."]}, "run_times": {"this_property": ["VASP, G₀W₀@r²SCAN quasiparticle energies with ground states in r²SCAN+U and r²SCAN, 4 runs (spin-polarised): from 2.8 min (8 atoms, 4 k-points, 320 bands, 100 eV screening cutoff) to 12 min (16 atoms, 2×2×2 k-mesh, 640 bands, 100 eV screening cutoff) on 16 vCPUs, summing to 31 min.", "VASP, G₀W₀@r²SCAN quasiparticle energies with ground states in r²SCAN+U and r²SCAN (8 atoms, 4 k-points, 2,304 bands, 400 eV screening cutoff, spin-polarised): 29 min on 32 vCPUs (AMD EPYC).", "VASP, r²SCAN+U band energies with and without spin–orbit coupling, including ground states in r²SCAN+U and r²SCAN (16 atoms, 4 k-points, spin-polarised): 10 min on 16 vCPUs (AMD EPYC).", "Together these used 26 vCPU-hours."]}}